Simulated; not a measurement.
{"formula": "Sr2PtAs3", "space_group": "Fmmm", "property": "band gap", "method": {"name": "HSE06, without phonons or spin–orbit coupling, but for the values that name the coupling", "program": "dft", "known_error": "In our tests HSE06 closed several narrow gaps, of up to 0.3 eV, and an optical one of 0.75 eV. A zero can also be false where the real crystal has a lower symmetry."}, "values": {"band_gap_eV": 0.0, "band_gap_with_spin_orbit_eV": 0.0}, "structure": {"cell": {"a": 8.805, "b": 9.35, "c": 14.282}, "sites": [["Sr", "8f", 0.25, 0.25, 0.25], ["Sr", "8g", 0.2443, 0, 0], ["Pt", "8i", 0, 0, 0.3228], ["As", "8i", 0, 0, 0.1547], ["As", "16m", 0, 0.2214, 0.4149]], "relaxed_in": "r²SCAN+rVV10", "starting_structure": "a calculated one from the Alexandria database"}, "ground_state": {"method": "r²SCAN+rVV10", "program": "dft", "energy_above_hull_meV_per_atom": 101, "band_gap_eV": 0.0, "band_gap_with_spin_orbit_eV": 0.0, "magnetic_order": "none"}, "notes_on_the_results": {"notes": ["When HSE06 is made self-consistent with spin–orbit coupling, there is still no gap."]}, "run_times": {"this_property": ["HSE06 single point with band energies (12 atoms, 75 k-points, bands at 8 k-points): 44 s on 16 vCPUs (Intel Xeon).", "r²SCAN+SOC single point with band energies (12 atoms, 96 k-points, with a search for the band edges over many further k-points): 40 s on 16 vCPUs (Intel Xeon).", "HSE06+SOC single point with band energies (12 atoms, 75 k-points, bands at 2 k-points): 6.3 min on 32 vCPUs (Intel Xeon).", "r²SCAN single point (12 atoms, 32 k-points): 17 s on 4 vCPUs (Intel Xeon).", "r²SCAN single point (12 atoms, 360 k-points): 11 s on 16 vCPUs (Intel Xeon).", "r²SCAN single point with band energies (12 atoms, 144 k-points, bands at 136 k-points): 26 s on 16 vCPUs (Intel Xeon).", "Together these used 3.9 vCPU-hours."]}}